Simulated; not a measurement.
{"subject": "A step of wet etching: the Si–N bond of Si(OH)₃–N(SiH₃)₂, attacked in water by acetic acid, with 3 further water molecules", "context": "The cluster is a free molecule that stands for one site of silicon nitride, with no lattice to hold it. The etchant is met in etchants and developers with acetic acid. Clusters and etchants are crossed systematically, so this needn't be a workable etch, and one step's rate isn't a film's etch rate.", "cluster_smiles": "O[Si:1](O)(O)[N:2]([SiH3])[SiH3]", "etchant_smiles": "[OH:3]C(C)=O", "numbered_atoms": "1 is the centre, 2 leaves it, and 3 or an atom like it attacks. Protons on N, O, S and halogens are free to move, so the names are of the starting forms.", "total_charge": 0, "method": {"search": "A learned potential (OrbMol-v2), with a correction for the solvent that we fitted to DFT, searched at random for the complexes, intermediates and saddles, with protons passing directly or by way of the other molecules. It kept only paths on which the named etchant breaks the named bond, though a water may bind the centre too, and which leave the cluster's other bonds whole. So an attack by another of the molecules, on another bond or on a capping group may be faster. Most of that search ran on a quicker network that we taught to copy the potential, which then refined the lowest. All structures are closed shells, so no path by way of radicals, or of the solid's own electrons and holes, was searched.", "structures_and_vibrations": "B3LYP-D4 in PySCF, in a C-PCM continuum of water with SMD's radii (but at least 2 Å for metals), then converged the lowest candidates, followed each saddle downhill to both its ends by relaxations in short steps, and gave the vibrations, by differences of its forces. Its basis is def2-SVP on H to F, and def2-TZVP on heavier atoms without the main groups' f functions, with diffuse functions on N, chalcogens and halogens. Every structure, vibration and energy here is from DFT or beyond. ", "energies": "Final energies are single points by PySCF, in the def2-TZVPD basis with density fitting, in SMD's continuum of water at 25 °C, with SMD18's radii for Br and I and at least 2 Å for each metal. Elements past Kr have def2's scalar-relativistic core potentials, and there is no other relativity, no spin–orbit coupling and no counterpoise correction. The second continuum is C-PCM, with 1.2 times the van der Waals radii (1.32 Å for H, and at least 2.4 Å for metals) and no surface tensions. The values in a vacuum are on the same structures. There most ions with two or more negative charges don't bind their last electrons, which only the basis holds in. CCSD(T) is a composite estimate of its basis limit in a vacuum, with ωB97M-V's solvation energy added: Hartree–Fock in quadruple zeta, MP2's correlation extrapolated from triple and quadruple zeta (both by PySCF), and Psi4's DLPNO-CCSD(T) less its local MP2 in triple zeta, with its normal cut-offs, but for a tight one on pairs and looser ones on triples. The bases are jun-cc-pV(n+d)Z for H, B to F and Al to Cl, cc-pwCVnZ for the d block, and aug-cc-pwCVnZ less its highest diffuse shell for the heavier p block, with core potentials from Cu on. The d block's outer cores and the heavier p block's d shells are correlated, and other cores are frozen. On 14 small reactions of ours, the local approximation was 0.014 eV (0.6% of their mean size) from canonical CCSD(T) on average, and at most 0.04 eV (3%), and bound every complex a little too weakly.", "charges_and_bond_orders": "Charges, Wiberg's bond orders (both in intrinsic atomic orbitals) and frontier levels are ωB97M-V's in SMD. Atoms are numbered by their lines in that point's own structure, and angles are in degrees.", "free_energies": "A free energy adds to each method's energy the zero-point and thermal terms of a rigid rotor and harmonic oscillator, with Grimme's free-rotor entropy for soft modes, at 1 mol/L. Each state is the lowest arrangement that was found for it, with no symmetry number or entropy of conformers, so values are for one bond. Changes of conformer and of hydrogen bonds, the moves of protons away from an intermediate's centre or within the reactants' and products' complexes, and a metal's uptake of water are all taken to be fast.", "barriers_and_rates": "The barrier is the largest rise in free energy along the path, from the separate reactants, their complex, or any intermediate that is reached before that rise's top. B3LYP-D4, with estimated thermal terms, judges which minima off the path are so reached. But where such a minimum seemed deep enough to raise the barrier, and its way in lay within about 30 kJ/mol of that top, ωB97M-V at 25 °C settles it for all methods. Every method's barrier is along the path that is lowest by ωB97M-V, which needn't be its own lowest. Rates are Eyring's, with no tunnelling or recrossing. The continuum is that of pure water at 25 °C at every temperature, which is a rough stand-in for a hot or concentrated bath, and its own entropy is counted in the energy. Bringing molecules together costs a gas's entropy here, so a barrier from the separate reactants probably grows too fast with temperature, by roughly 15 kJ/mol in 100 K, and these rates give no reliable activation energy."}, "known_errors": "These calculations missed their check against measurements, in every method. On 31 measured rates of molecules in water, ωB97M-V's barriers are 13 kJ/mol (17%) off on average, which is over a hundredfold in rate. It orders 49 of 53 clearly different pairs of molecules' rates rightly, but its differences are about as far off as the measured ones are large. Against 19 etch rates of Si, Ge and their compounds, each taken as one site's barrier, it's 27 kJ/mol (30%) off, and orders only 16 of 21 clear pairs rightly, so it doesn't predict selectivities. Its 22 activation energies are 30 kJ/mol (51%) too low on average. No molecule tested an oxidation, fluoride's attack on Si, or any bond of Si or Ge but Si–O, and nothing tested HfO₂, ZrO₂, a low-k film or any III–V compound but AlN. For Si–N bonds, ωB97M-V's barriers are 38 kJ/mol (40%) too low on average against six etch rates of silicon nitride, and they wrongly make it faster than silica in dilute HF. In our own tests, three new searches in place of the one, with an earlier and less thorough way of following them up, moved 102 barriers by 4 kJ/mol (6%) on average, 13 of them by over 10, and by at most 26. Converging and vibrating the structures again in a triple-zeta basis on every atom moved 21 smaller cases' barriers by 1.2 kJ/mol (1.4%) on average, and by at most 4. The forces leave out the grid's response. Adding it, on a finer grid, moved 34 structures' free energies by 0.3 kJ/mol on average (0.4% of a typical barrier), and by at most 3.", "separate_reactants": {"about": "The zero of every level is the cluster alone at 1 mol/L, and the etchant together with its waters at 1 mol/L, each in the continuum.", "cluster": {"centre": "Si2", "centre's_charge": 1.9, "centre's_neighbours": [{"atoms": "Si2–N5", "group": "N(Si)(Si), which leaves", "length_ang": 1.715, "bond_order": 0.74, "charge": -1.35, "hydrogen_bonds_accepted": 0}, {"atoms": "Si2–O1", "group": "OH", "length_ang": 1.641, "bond_order": 0.75, "charge": -0.9, "hydrogen_bonds_accepted": 0, "angle_from_the_leaving_atom": 103}, {"atoms": "Si2–O3", "group": "OH", "length_ang": 1.64, "bond_order": 0.75, "charge": -0.91, "hydrogen_bonds_accepted": 0, "angle_from_the_leaving_atom": 114}, {"atoms": "Si2–O4", "group": "OH", "length_ang": 1.64, "bond_order": 0.75, "charge": -0.91, "hydrogen_bonds_accepted": 0, "angle_from_the_leaving_atom": 114}], "highest_filled_eV": -9.952, "lowest_empty_eV": 0.668}, "etchant_with_its_waters": {"molecules": "C₂H₄O₂ + 3 H₂O", "highest_filled_eV": -10.681}}, "mechanism": "associative: the centre takes a new group, and the bond breaks afterwards", "lowest_path_found": [{"point": "the reactants' complex", "molecules": "Si₃H₉NO₃ + C₂H₄O₂ + 3 H₂O", "free_energy_at_25_C_kJ_per_mol": {"ωB97M-V": 14.2, "PBE0-D3(BJ)": 9.6, "r²SCAN-D4": 10.3, "LC-ωPBE-D3(BJ)": 14.0, "ωB97M-V in C-PCM": 17.0}, "energy_without_thermal_terms_by_ωB97M-V_kJ_per_mol": -49.0, "centre": "Si2", "centre's_charge": 1.89, "centre's_neighbours": [{"atoms": "Si2–N5", "group": "N(Si)(Si), which leaves", "length_ang": 1.717, "bond_order": 0.74, "charge": -1.35, "hydrogen_bonds_accepted": 0}, {"atoms": "Si2–O1", "group": "OH", "length_ang": 1.638, "bond_order": 0.75, "charge": -0.91, "hydrogen_bonds_accepted": 0, "angle_from_the_leaving_atom": 109}, {"atoms": "Si2–O3", "group": "OH", "length_ang": 1.635, "bond_order": 0.76, "charge": -0.93, "hydrogen_bonds_accepted": 0, "angle_from_the_leaving_atom": 109}, {"atoms": "Si2–O4", "group": "OH", "length_ang": 1.644, "bond_order": 0.73, "charge": -0.9, "hydrogen_bonds_accepted": 1, "angle_from_the_leaving_atom": 111}]}, {"point": "saddle 1", "what": "Between the two ends of its descents, Si2–O11 forms.", "unstable_mode_per_cm": "39i", "that_mode_mostly_changes": ["Si2–O11"], "free_energy_at_25_C_kJ_per_mol": {"ωB97M-V": 80.5, "PBE0-D3(BJ)": 76.2, "r²SCAN-D4": 71.9, "LC-ωPBE-D3(BJ)": 79.7, "ωB97M-V in C-PCM": 83.3}, "energy_without_thermal_terms_by_ωB97M-V_kJ_per_mol": 18.1, "centre": "Si2", "centre's_charge": 1.86, "centre's_neighbours": [{"atoms": "Si2–N5", "group": "NH(Si)(Si), which leaves", "length_ang": 1.831, "bond_order": 0.56, "charge": -1.12, "hydrogen_bonds_accepted": 0}, {"atoms": "Si2–O1", "group": "OH", "length_ang": 1.618, "bond_order": 0.79, "charge": -0.91, "hydrogen_bonds_accepted": 1, "angle_from_the_leaving_atom": 102}, {"atoms": "Si2–O3", "group": "OH", "length_ang": 1.616, "bond_order": 0.81, "charge": -0.92, "hydrogen_bonds_accepted": 0, "angle_from_the_leaving_atom": 102}, {"atoms": "Si2–O4", "group": "OH", "length_ang": 1.633, "bond_order": 0.76, "charge": -0.9, "hydrogen_bonds_accepted": 0, "angle_from_the_leaving_atom": 101}, {"atoms": "Si2–O11", "group": "O(C)", "length_ang": 2.84, "bond_order": 0.07, "charge": -0.68, "hydrogen_bonds_accepted": 1, "angle_from_the_leaving_atom": 170}]}, {"point": "intermediate 1", "what": "an adduct", "molecules": "Si₃C₂H₁₃NO₅ + 3 H₂O", "free_energy_at_25_C_kJ_per_mol": {"ωB97M-V": 45.8, "PBE0-D3(BJ)": 50.5, "r²SCAN-D4": 45.1, "LC-ωPBE-D3(BJ)": 47.9, "ωB97M-V in C-PCM": 51.8}, "energy_without_thermal_terms_by_ωB97M-V_kJ_per_mol": -31.4, "centre": "Si2", "centre's_charge": 1.84, "centre's_neighbours": [{"atoms": "Si2–N5", "group": "NH(Si)(Si), which leaves", "length_ang": 2.022, "bond_order": 0.39, "charge": -1.1, "hydrogen_bonds_accepted": 0}, {"atoms": "Si2–O1", "group": "OH", "length_ang": 1.661, "bond_order": 0.7, "charge": -0.89, "hydrogen_bonds_accepted": 1, "angle_from_the_leaving_atom": 87}, {"atoms": "Si2–O3", "group": "OH", "length_ang": 1.643, "bond_order": 0.75, "charge": -0.93, "hydrogen_bonds_accepted": 0, "angle_from_the_leaving_atom": 88}, {"atoms": "Si2–O4", "group": "OH", "length_ang": 1.66, "bond_order": 0.71, "charge": -0.9, "hydrogen_bonds_accepted": 0, "angle_from_the_leaving_atom": 85}, {"atoms": "Si2–O11", "group": "O(C)", "length_ang": 1.827, "bond_order": 0.49, "charge": -0.64, "hydrogen_bonds_accepted": 0, "angle_from_the_leaving_atom": 176}], "imaginary_modes_counted_as_real_per_cm": ["52i"]}, {"point": "saddle 2", "what": "Between the two ends of its descents, Si2–N5 breaks.", "unstable_mode_per_cm": "188i", "that_mode_mostly_changes": ["Si2–N5"], "free_energy_at_25_C_kJ_per_mol": {"ωB97M-V": 48.4, "PBE0-D3(BJ)": 54.6, "r²SCAN-D4": 47.3, "LC-ωPBE-D3(BJ)": 55.0, "ωB97M-V in C-PCM": 52.3}, "energy_without_thermal_terms_by_ωB97M-V_kJ_per_mol": -19.6, "centre": "Si2", "centre's_charge": 1.89, "centre's_neighbours": [{"atoms": "Si2–N5", "group": "NH(Si)(Si), which leaves", "length_ang": 2.435, "bond_order": 0.19, "charge": -1.14, "hydrogen_bonds_accepted": 0}, {"atoms": "Si2–O1", "group": "OH", "length_ang": 1.64, "bond_order": 0.75, "charge": -0.89, "hydrogen_bonds_accepted": 0, "angle_from_the_leaving_atom": 80}, {"atoms": "Si2–O3", "group": "OH", "length_ang": 1.648, "bond_order": 0.73, "charge": -0.89, "hydrogen_bonds_accepted": 1, "angle_from_the_leaving_atom": 80}, {"atoms": "Si2–O4", "group": "OH", "length_ang": 1.624, "bond_order": 0.78, "charge": -0.92, "hydrogen_bonds_accepted": 0, "angle_from_the_leaving_atom": 82}, {"atoms": "Si2–O11", "group": "O(C)", "length_ang": 1.751, "bond_order": 0.56, "charge": -0.66, "hydrogen_bonds_accepted": 0, "angle_from_the_leaving_atom": 177}]}, {"point": "the products' complex", "molecules": "SiC₂H₆O₅ + Si₂H₇N + 3 H₂O", "free_energy_at_25_C_kJ_per_mol": {"ωB97M-V": 7.8, "PBE0-D3(BJ)": 4.7, "r²SCAN-D4": 0.9, "LC-ωPBE-D3(BJ)": 10.9, "ωB97M-V in C-PCM": 15.0}, "energy_without_thermal_terms_by_ωB97M-V_kJ_per_mol": -50.7, "centre": "Si2", "centre's_charge": 1.94, "centre's_neighbours": [{"atoms": "Si2–N5", "group": "NH(Si)(Si), which leaves", "length_ang": 3.9, "bond_order": 0, "charge": -1.16, "hydrogen_bonds_accepted": 1}, {"atoms": "Si2–O1", "group": "OH", "length_ang": 1.61, "bond_order": 0.81, "charge": -0.94, "hydrogen_bonds_accepted": 0}, {"atoms": "Si2–O3", "group": "OH", "length_ang": 1.629, "bond_order": 0.75, "charge": -0.9, "hydrogen_bonds_accepted": 1}, {"atoms": "Si2–O4", "group": "OH", "length_ang": 1.617, "bond_order": 0.8, "charge": -0.93, "hydrogen_bonds_accepted": 0}, {"atoms": "Si2–O8", "group": "O(C)", "length_ang": 1.696, "bond_order": 0.59, "charge": -0.69, "hydrogen_bonds_accepted": 0}], "imaginary_modes_counted_as_real_per_cm": ["14i"]}], "barrier": {"at_25_C_kJ_per_mol": {"ωB97M-V": 80.5, "PBE0-D3(BJ)": 76.2, "r²SCAN-D4": 71.9, "LC-ωPBE-D3(BJ)": 79.7, "ωB97M-V in C-PCM": 83.3}, "range_over_the_methods_kJ_per_mol": 11.4, "that_range_as_percent_of_ωB97M-V's_barrier": 14, "by_ωB97M-V_it_runs": "from the separate reactants to saddle 1", "its_parts_by_ωB97M-V_kJ_per_mol": {"energy_in_a_vacuum": 5.2, "the_continuum": 12.9, "zero_point_energy": 6.0, "thermal_enthalpy": -2.0, "minus_T_times_entropy": 58.4}, "the_same_rise_by_the_structures'_B3LYP-D4_kJ_per_mol": 68.9}, "rates": [{"celsius": 25, "barrier_by_ωB97M-V_kJ_per_mol": 80.5, "log10_of_the_rate_per_second_with_1_mol_per_L_of_etchant": {"ωB97M-V": -1.3, "PBE0-D3(BJ)": -0.6, "r²SCAN-D4": 0.2, "LC-ωPBE-D3(BJ)": -1.2, "ωB97M-V in C-PCM": -1.8}, "log10_of_the_dilute_rate_constant_from_the_separate_reactants_by_ωB97M-V_L_per_mol_s": -1.3}, {"celsius": 80, "barrier_by_ωB97M-V_kJ_per_mol": 91.7, "log10_of_the_rate_per_second_with_1_mol_per_L_of_etchant": {"ωB97M-V": -0.7, "PBE0-D3(BJ)": -0.1, "r²SCAN-D4": 0.6, "LC-ωPBE-D3(BJ)": -0.6, "ωB97M-V in C-PCM": -1.1}}], "net_reaction": {"about": "That bond's reaction with the neutral reagent, between separate molecules in the continuum with no explicit water, each at 1 mol/L but for water, which is pure. Against eight measured equilibria, ωB97M-V's net reactions are 28 kJ/mol (109%) too favourable for the four in which HF replaces a borate's OH, and 6 (47%) off on average for the rest.", "smiles": "CC(=O)O + O[Si](O)(O)N([SiH3])[SiH3] >> CC(=O)O[Si](O)(O)O + [SiH3]N[SiH3]", "free_energy_at_25_C_kJ_per_mol": {"ωB97M-V": -16.4, "PBE0-D3(BJ)": -12.4, "r²SCAN-D4": -18.4, "LC-ωPBE-D3(BJ)": -10.2, "CCSD(T)": -16.8, "ωB97M-V in C-PCM": -18.8}, "energy_without_thermal_terms_by_ωB97M-V_kJ_per_mol": -9.9}, "starts_in_the_search": 9133, "series": ["Si–N(SiH₃)₂, with NH₂ or OH on the centre, in which what changes is the number of OH groups on the centre", "Si(OH)₃ bound to N, in which what changes is the group that leaves", "Si(OH)₃ bound to SiH₃ through a bridge, in which what changes is the bridge", "Si(OH)₃–N(SiH₃)₂ with each etchant"], "structures_ang": {"the separate cluster": ["O 1.370 1.654 0.759", "Si 0.498 1.068 -0.501", "O 1.405 0.837 -1.848", "O -0.605 2.141 -1.068", "N -0.192 -0.372 0.126", "Si 0.093 -0.876 1.779", "Si -1.209 -1.384 -0.876", "H 1.863 2.482 0.658", "H 2.133 0.199 -1.802", "H -1.312 2.427 -0.471", "H 1.529 -1.132 2.041", "H -0.408 0.120 2.756", "H -0.659 -2.144 1.958", "H -0.630 -2.744 -1.007", "H -2.565 -1.513 -0.288", "H -1.310 -0.761 -2.216"], "the reactants' complex": ["O 2.483 0.802 -2.339", "Si 1.488 0.210 -1.180", "O 2.390 -0.582 -0.069", "O 0.695 1.480 -0.500", "N 0.389 -0.894 -1.903", "Si -0.874 -0.364 -2.988", "Si 0.556 -2.609 -1.602", "O -1.497 -1.197 1.361", "C -2.176 -0.224 0.787", "C -3.587 -0.594 0.440", "O -1.692 0.886 0.563", "O 1.968 3.177 1.251", "O 0.941 -0.690 2.206", "O 1.201 1.684 3.397", "H 3.135 1.476 -2.094", "H 1.961 -0.685 0.819", "H -0.149 1.274 -0.022", "H -2.214 -0.707 -2.451", "H -0.771 1.105 -3.152", "H -0.734 -1.013 -4.316", "H 1.863 -3.124 -2.080", "H 0.409 -2.947 -0.169", "H -0.530 -3.275 -2.366", "H -0.564 -0.924 1.643", "H -4.139 -0.818 1.367", "H -3.585 -1.509 -0.172", "H -4.077 0.223 -0.101", "H 1.584 4.064 1.177", "H 1.519 2.641 0.555", "H 1.172 -1.373 2.854", "H 1.024 0.186 2.685", "H 1.454 2.302 2.663", "H 0.356 2.019 3.733"], "saddle 1": ["O 0.853 -0.549 0.688", "Si 0.051 0.263 -0.460", "O -1.551 0.054 -0.495", "O 0.582 1.773 -0.782", "N 0.589 -0.618 -1.972", "Si 2.352 -1.140 -1.950", "Si 0.136 0.196 -3.553", "O 0.854 0.565 2.962", "C 0.062 1.553 2.879", "C -0.308 2.305 4.139", "O -0.436 1.940 1.779", "O -2.987 1.702 1.033", "O -0.587 -3.088 -1.770", "O 0.095 -3.230 0.874", "H 0.439 -2.308 0.903", "H -2.155 0.656 0.027", "H 0.448 2.374 -0.026", "H 2.445 -2.349 -1.118", "H 3.136 -0.006 -1.431", "H 2.683 -1.421 -3.363", "H -1.136 0.910 -3.347", "H 1.249 1.109 -3.876", "H 0.016 -0.894 -4.539", "H 0.900 -0.118 1.633", "H -1.404 2.317 4.245", "H 0.021 3.352 4.045", "H 0.145 1.856 5.032", "H -3.316 2.488 0.570", "H -2.136 1.983 1.454", "H -1.553 -3.075 -1.854", "H 0.051 -1.545 -1.951", "H -0.407 -3.261 -0.811", "H 0.869 -3.793 1.031"], "intermediate 1": ["O 1.027 -0.778 0.290", "Si 0.341 0.488 -0.538", "O -1.254 0.376 -0.920", "O 1.289 1.681 -1.196", "N 0.745 -0.537 -2.233", "Si 2.315 -1.435 -2.164", "Si 0.563 0.475 -3.721", "O 0.520 0.218 2.690", "C 0.111 1.293 2.216", "C -0.351 2.425 3.088", "O 0.035 1.521 0.938", "O -1.840 -1.542 2.453", "O -3.059 0.522 1.096", "O -0.724 -2.959 0.330", "H -0.008 -2.291 0.250", "H -1.906 0.542 -0.192", "H 1.366 2.490 -0.669", "H 2.102 -2.722 -1.479", "H 3.325 -0.585 -1.512", "H 2.716 -1.683 -3.571", "H -0.489 1.488 -3.527", "H 1.879 1.080 -4.007", "H 0.187 -0.449 -4.815", "H 1.012 -0.632 1.269", "H -1.427 2.585 2.913", "H 0.168 3.352 2.799", "H -0.177 2.204 4.147", "H -1.512 -2.126 1.729", "H -1.041 -1.064 2.741", "H -2.674 -0.215 1.636", "H 0.000 -1.248 -2.255", "H -2.964 1.311 1.650", "H -0.274 -3.785 0.562"], "saddle 2": ["O -1.220 -1.599 1.371", "Si -0.327 -0.540 0.494", "O -0.894 0.994 0.288", "O 0.580 -1.162 -0.701", "N -2.125 -0.982 -1.087", "Si -1.717 -2.401 -2.062", "Si -3.679 -0.960 -0.247", "O 1.089 1.974 1.816", "C 1.482 0.848 2.139", "C 2.649 0.615 3.048", "O 0.918 -0.253 1.692", "O 3.050 -0.178 -0.873", "O -0.205 2.063 -2.204", "O 2.229 2.433 -0.903", "H -0.925 -1.747 2.283", "H -0.360 1.636 0.815", "H 1.531 -0.856 -0.750", "H -0.773 -2.013 -3.129", "H -1.170 -3.464 -1.195", "H -2.955 -2.930 -2.698", "H -4.760 -0.599 -1.200", "H -3.675 0.023 0.855", "H -3.930 -2.328 0.258", "H 1.911 2.516 0.014", "H 3.454 0.142 2.461", "H 3.008 1.558 3.475", "H 2.367 -0.089 3.844", "H -2.013 -0.134 -1.653", "H 3.543 -0.314 -0.049", "H -0.707 2.866 -2.410", "H -0.601 1.718 -1.374", "H 1.400 2.373 -1.435", "H 2.827 0.789 -0.883"], "the products' complex": ["O -0.605 -2.619 1.896", "Si -0.886 -1.598 0.684", "O -0.612 -0.061 1.152", "O -2.386 -1.890 0.155", "N -0.226 2.000 -0.667", "Si -1.409 3.218 -0.246", "Si 1.512 2.204 -0.616", "O 0.245 -1.977 -0.521", "C 0.395 -1.489 -1.752", "C 1.574 -2.057 -2.478", "O -0.365 -0.651 -2.221", "O 1.590 -2.255 3.351", "O -3.136 -0.261 -1.837", "O 1.315 0.454 3.104", "H 0.219 -2.526 2.456", "H -0.517 0.680 0.488", "H -2.768 -1.296 -0.547", "H -2.746 2.576 -0.250", "H -1.075 3.722 1.106", "H -1.426 4.364 -1.192", "H 1.830 2.929 0.636", "H 2.146 0.865 -0.616", "H 2.030 2.979 -1.772", "H -3.377 0.627 -1.530", "H 1.638 -1.649 -3.492", "H 1.488 -3.154 -2.510", "H 2.489 -1.817 -1.913", "H -2.199 -0.192 -2.113", "H 1.600 -1.264 3.365", "H -0.519 1.423 -1.465", "H 1.484 -2.526 4.275", "H 2.063 0.889 2.666", "H 0.634 0.351 2.402"]}, "run_times": ["search by a learned potential (OrbMol-v2) plus a model of solvation (33 atoms): 652 s on 32 vCPUs (Intel Xeon).", "convergence of saddles, with the descents to their ends, by B3LYP-D4 in C-PCM water, in PySCF, 2 runs (33 atoms): 804 to 974 s each on 16 vCPUs (AMD EPYC, Intel Xeon).", "relaxation of the lowest candidates by B3LYP-D4 in C-PCM water, in PySCF, 3 runs (33 atoms): 599 to 747 s each on 16 vCPUs (Intel Xeon).", "vibrations by B3LYP-D4 in C-PCM water, in PySCF, 5 runs (33 atoms): 986 to 1,607 s each on 32 vCPUs (AMD EPYC).", "search by a learned potential (OrbMol-v2) plus a model of solvation, 3 runs (14 to 17 atoms): 91 to 685 s each on 16 vCPUs (AMD EPYC).", "relaxation of the lowest candidates by B3LYP-D4 in C-PCM water, in PySCF, 5 runs (8 to 17 atoms): 30 to 279 s each on 4 vCPUs (AMD EPYC, Intel Xeon).", "vibrations by B3LYP-D4 in C-PCM water, in PySCF, 3 runs (14 to 17 atoms): 131 to 222 s each on 16 vCPUs (AMD EPYC, Intel Xeon).", "search by a learned potential (OrbMol-v2) plus a model of solvation, 2 runs (8 to 10 atoms): 22 to 133 s each on 4 vCPUs (AMD EPYC).", "vibrations by B3LYP-D4 in C-PCM water, in PySCF, 2 runs (8 to 10 atoms): 50 to 86 s each on 4 vCPUs (AMD EPYC).", "def2-TZVPD single points in PySCF, in four functionals in SMD water, and in ωB97M-V also in C-PCM and a vacuum, 5 runs (33 atoms): 1,011 to 1,190 s each on 8 vCPUs (AMD EPYC, Intel Xeon).", "def2-TZVPD single points in PySCF, in four functionals in SMD water, and in ωB97M-V also in C-PCM and a vacuum, 5 runs (8 to 17 atoms): 44 to 285 s each on 4 vCPUs (AMD EPYC, Intel Xeon)."]}